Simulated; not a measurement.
{"formula": "BaMn2As2", "space_group": "I4/mmm", "property": "sound speeds, the Debye temperature, and rough estimates of the thermal conductivity", "method": {"name": "Christoffel's equation for sound, starting from the crystal as relaxed in rev-vdW-DF2", "program": "VASP 6.6.1", "run_in": "rev-vdW-DF2", "by_quantity": ["Debye temperature, longitudinal speed of sound, transverse speed of sound: rev-vdW-DF2, from the elastic constants"], "in_general": "The elastic constants, from strained cells in the ground state's own method, give the speeds and the Debye temperature. Cahill's model gives the conductivity of a glass, and Slack's formula a rough one for the crystal, with no scattering calculated and the anharmonicity guessed from Poisson's ratio. In our test on 51 measured crystals, with r²SCAN's elastic constants, Slack's was typically off by a factor of 2.6, either way. The ground state's own program gives the stresses. Our own scripts fit the elastic constants to them, and apply the published formulas."}, "structure": {"cell": {"a": 4.057, "c": 13.199}, "sites": [["Ba", "2a", 0, 0, 0], ["Mn", "4d", 0, 0.5, 0.25], ["As", "4e", 0, 0, 0.3584]], "relaxed_in": "rev-vdW-DF2", "starting_structure": "a calculated one from the Materials Project"}, "values": {"longitudinal_sound_speed_of_a_polycrystal_in_km/s": 3.97, "shear_sound_speed_of_a_polycrystal_in_km/s": 2.31, "Debye_mean_of_the_sound_speeds_in_km/s": 2.56, "highest_sound_speed_in_any_direction_in_km/s": 4.17, "lowest_sound_speed_in_any_direction_in_km/s": 2.09, "acoustic_impedance_of_a_polycrystal_in_MRayl": 24.1, "Debye_temperature_from_the_elastic_constants_in_K": 273, "least_lattice_thermal_conductivity_at_300_K_by_Cahill's_model_in_W/(m_K)": 0.58, "lattice_thermal_conductivity_at_300_K_by_Slack's_formula_in_W/(m_K)": null}, "notes_on_the_results": {"notes": ["Sound, from the elastic constants by VASP's rev-vdW-DF2: in a polycrystal 3.97 km/s lengthwise and 2.31 in shear, from a bulk modulus of 52.4 GPa, a shear modulus of 32.5 GPa and a density of 6.07 g/cm³. Its acoustic impedance is 24.1 MRayl.", "The three waves' speeds in km/s are 4.17, 2.44 and 2.28 along a; 3.61, 2.28 and 2.28 along c. Over all directions they range from 2.09 to 4.17.", "Debye temperature: 273 K, from a mean speed of 2.56 km/s, which is over the single crystal's directions and weights the slowest waves most.", "Cahill's model gives 0.58 W/(m K) at 300 K for the conductivity that its lattice would have as a glass, which is roughly the least that it could have.", "In rev-vdW-DF2 it is a metal, whose electrons carry and scatter heat, so Slack's estimate is left out."]}, "run_times": {"this_calculation": ["The learned potential PET-OMat, finite-difference Hessian to precondition DFT's relaxation, 5 runs (5 atoms): 7 to 8 s each on 4 vCPUs (Intel Xeon), summing to 38 s.", "VASP, rev-vdW-DF2 relaxation in a fixed cell for the elastic constants, 5 runs (5 atoms, 17×17×17 k-mesh, spin-polarised): from 11 min (2 steps) to 2.4 h (4 steps) on 16 vCPUs, summing to 6.3 h.", "Together these used 101 vCPU-hours."]}}